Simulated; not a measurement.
{"formula": "Ni2RuPdAl4", "space_group": "R-3m", "property": "plasma frequency and Fermi velocity", "method": {"name": "r²SCAN", "program": "The DFT code and BoltzTraP2 26.3.1", "known_error": "In our tests on 28 metals, its plasma frequencies missed the measured ones by 13% in the median and were mostly too high, most of all in the magnets Fe and FeSn, at 1.7 and 2.6 times the measured."}, "notes": ["BoltzTraP2 interpolated the bands from 512 irreducible k-points. The sums over the Fermi surface are at 300 K, without spin–orbit coupling. The plasma frequency is Drude's, unscreened. All electrons are taken to have one mean free path λ, which isn't calculated. Correlations that make electrons heavier are left out."], "values": {"plasma_frequency_eV": 4.55, "rms_fermi_velocity_1e5_m_per_s": 4.82, "resistivity_times_mean_free_path_1e-16_ohm_m2": 13.4, "lowest_plasma_frequency_eV": 4.04, "highest_plasma_frequency_eV": 4.79, "resistivity_times_mean_free_path_along_best_axis_1e-16_ohm_m2": 11.8, "resistivity_times_mean_free_path_along_worst_axis_1e-16_ohm_m2": 18.7}, "structure": {"cell": {"a": 4.158, "c": 20.536}, "sites": [["Ni", "6c", 0, 0, 0.2523], ["Ru", "3a", 0, 0, 0], ["Pd", "3b", 0, 0, 0.5], ["Al", "6c", 0, 0, 0.1232], ["Al", "6c", 0, 0, 0.3738]], "relaxed_in": "r²SCAN", "starting_structure": "a calculated one from the Alexandria database"}, "ground_state": {"method": "r²SCAN", "program": "dft", "energy_above_hull_meV_per_atom": 64, "magnetic_order": "none"}, "notes_on_the_results": {"notes": ["The plasma frequency is 4.79 eV in the ab plane and 4.04 along c, with a root mean square of 4.55. On their own k-mesh, these sums have 0.44 states per eV and atom at the Fermi level.", "The resistivity times λ is 11.8 × 10⁻¹⁶ Ω m² in the ab plane and 18.7 along c, with a harmonic mean of 13.4."]}, "run_times": {"this_property": ["r²SCAN single point with band energies, 2 runs (8 atoms, 500 k-points): 13 s (bands at 98 k-points) and 14 s (bands at 213 k-points) on 4 vCPUs (AMD EPYC).", "r²SCAN single point with band energies, 3 runs (8 atoms, 500 k-points): from 7 s to 8 s (both of those: bands at 320 k-points) on 16 vCPUs (AMD EPYC), summing to 23 s.", "BoltzTraP2, band interpolation and Boltzmann transport, 3 runs (8 atoms, 5 bands): from 14 s (98 irreducible k-points) to 18 s (512 irreducible k-points) on 4 vCPUs (AMD EPYC), summing to 48 s.", "Together these used 11 vCPU-minutes."]}}